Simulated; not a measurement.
{"formula": "FeNi4Ru", "space_group": "P-1", "property": "magnetic ground state among collinear orders", "method": {"name": "r²SCAN", "program": "dft", "known_error": "On metals of V to Ni other than oxides and halides in our tests, it told rightly whether a magnet has a net moment or is an antiferromagnet in 82 of 96, made strong magnets' net moments 14% too large on average, and gave moments to 13 of 22 that have no magnetic order. Its competing phases and elements may have used any of our builds. Put on one zero, their energies agreed within 0.13 meV per atom in nine of ten, but about one magnetic run in fifty ended in another state."}, "notes": ["The moments are spins alone, and a site's is that within a sphere whose radius is about 0.4 of its atom's shortest bond.", "A label such as Ni1 counts that element's sites, in the structure's order.", "Moments that are too large can reverse the polarisation's sign, as they do in iron.", "r²SCAN puts the magnetic metals Cr, Fe and Co too low in energy beside many of their compounds, so one that has been made can seem unstable, most of all where that element is among its competing phases.", "In our tests r²SCAN made most magnetic metals' net moments too large, a few by over half. A weak moment can be several times too large, and even a large one may not be real."], "caution": "Some of these results are doubtful; see the notes after them.", "values": {"magnetic_order": "ferromagnetic", "kind_of_order_is_decided_in_this_method": true, "net_moment_μB_per_formula_unit": 6.4, "magnetisation_T": 1.09, "site_moments_μB": {"Fe": 3.15, "Ni1": 0.79, "Ni2": 0.79, "Ni3": 0.73, "Ni4": 0.81, "Ru": 0.47}, "spin_polarisation_at_fermi_level_percent": -40, "list_of_orders": [{"order": "parallel spins", "energy_meV_per_magnetic_atom": 0}, {"order": "spins opposed in none of the Fe–Fe pairs at 2.62 Å, none at 3.43 Å, none at 3.57 Å and 1/3 at 5.65 Å", "energy_meV_per_magnetic_atom": 15.8}, {"order": "spins opposed in none of the Fe–Fe pairs at 2.62 Å, half at 3.43 Å, none at 3.57 Å and half at 5.65 Å", "energy_meV_per_magnetic_atom": 33}, {"order": "spins opposed in all of the Fe–Fe pairs at 2.62 Å, none at 3.43 Å, all at 3.57 Å and 2/3 at 5.65 Å", "energy_meV_per_magnetic_atom": 48}]}, "structure": {"cell": {"a": 4.38, "b": 5.061, "c": 6.661, "alpha": 100.6, "beta": 96.45, "gamma": 106.96}, "sites": [["Fe", "2i", 0.2395, 0.2818, 0.4211], ["Ni", "2i", 0.2491, 0.1158, 0.7456], ["Ni", "2i", 0.2516, 0.6254, 0.7368], ["Ni", "2i", 0.2501, 0.9655, 0.0861], ["Ni", "2i", 0.2545, 0.7915, 0.413], ["Ru", "2i", 0.2484, 0.4617, 0.0763]], "relaxed_in": "r²SCAN", "starting_structure": "a calculated one from the Alexandria database"}, "ground_state": {"method": "r²SCAN", "program": "dft", "energy_above_hull_meV_per_atom": 105}, "notes_on_the_results": {"notes": ["By their coarse meshes of k-points, the list's energies can be several meV off.", "The polarisation is averaged over about 0.1 eV, and is negative since it favours the minority spin.", "This is the lowest state found from 19 collinear starts. The list's distances and energies, per Fe or Ni atom, are from rougher runs with fewer k-points, on the structure relaxed from parallel spins. With the two compared states relaxed and with the full k-points, the best other state lies 14.6 meV per Fe or Ni atom higher. The list leaves out further states, from +53 up."]}}